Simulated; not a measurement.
{"formula": "ErPt2", "space_group": "Fd-3m", "property": "relaxed structure and ground state", "method": {"name": "optB88-vdW", "program": "VASP 6.6.1", "in_general": "The crystal is relaxed with density functional theory in VASP, a plane-wave PAW code, using optB88-vdW, a nonlocal van der Waals functional, with spin. DFT starts from a learned potential's guess (PET-MAD or PET-OMat) where that lies near the starting structure, and from the starting structure too where the guess goes far. A few collinear magnetic orders are tried wherever a moment survives, and the relaxation keeps the starting symmetry unless such an order lowers it. All this is at 0 K, for perfectly ordered crystals, without zero-point energy, spin–orbit coupling or a Hubbard U. VASP gives the energies, forces and stresses, and our own optimiser moves the atoms and the cell, with the stress corrected for the finite cutoff.", "caveats": ["Holding 4f in the core can leave false steps in formation energy against La and Lu, which keep it in the valence. We haven't measured them in optB88-vdW. A frozen 4f shell overstates the lanthanides' contraction. In our r²SCAN tests against measured cells, insulators' volumes were typically 2% too large with Pr or Nd and 1 to 2% too small with Dy to Tm, against 0.5% too large with Y, La or Lu.", "Our PAW files hold the 4f electrons of Er in the core, as those of a trivalent ion, so its 4f moments and levels are left out unless a method treats that shell by name."]}, "notes": ["Er is calculated as trivalent, with its 4f electrons held in the core, so their moment and levels are left out.", "Holding 4f in the core can leave false steps in formation energy against La and Lu, which keep it in the valence. We haven't measured them in optB88-vdW. A frozen 4f shell overstates the lanthanides' contraction. In our r²SCAN tests against measured cells, insulators' volumes were typically 2% too large with Pr or Nd and 1 to 2% too small with Dy to Tm, against 0.5% too large with Y, La or Lu."], "structure": {"origin_choice": 2, "cell": {"a": 7.653}, "sites": [["Er", "8a", 0.125, 0.125, 0.125], ["Pt", "16d", 0.5, 0.5, 0.5]], "relaxed_in": "optB88-vdW", "starting_structure": "a measured one from the Crystallography Open Database", "before_relaxation": {"space_group": "Fd-3m", "origin_choice": 2, "cell": {"a": 7.575}, "sites": [["Er", "8a", 0.125, 0.125, 0.125], ["Pt", "16d", 0.5, 0.5, 0.5]]}}, "values": {"volume_Å3_per_atom": 18.67, "density_g_per_cm3": 16.52, "formation_energy_eV_per_atom": -1.139, "band_gap_eV": 0.0, "magnetic_order_without_4f_moments": "none"}, "measured": ["Measured at an unlisted temperature: a = 7.575 Å (Transactions of the Metallurgical Society of AIME 236, 1509, 1966; COD 1524291). The relaxed volume is 3.1% larger."], "notes_on_the_results": {"notes": ["Relaxed ErPt₂: space group Fd-3m, 6 atoms in the primitive cell, 18.67 Å³ per atom, 16.52 g/cm³", "Neighbours: Er has 12 Pt at 3.17 Å and 4 Er at 3.31 Å. Pt has 6 Pt at 2.71 Å and 6 Er at 3.17 Å [icosahedron].", "Formation energy: −1.139 eV per atom, from hcp Er (space group P6_3/mmc) and fcc Pt (space group Fm-3m).", "Magnetism: no moments. No lower state came from starting with parallel spins. Er's 4f moment is left out, since its 4f electrons are held in the core.", "Band gap (optB88-vdW): none, so it is a metal. The density of states at the Fermi level, averaged over about 0.1 eV, is 0.59 per eV per atom."]}, "run_times": {"this_calculation": ["VASP, optB88-vdW single point, 4 runs (6 atoms): from 22 s (6×6×6 k-mesh, light settings) to 7.0 min (6×6×6 k-mesh, spin-polarised, light settings) on 16 vCPUs (AMD EPYC), summing to 8.6 min.", "The learned potential PET-OMat, finite-difference Hessian to precondition DFT's relaxation (6 atoms): 7 s on 4 vCPUs (AMD EPYC).", "VASP, optB88-vdW relaxation (6 atoms, 6×6×6 k-mesh, 3 steps): 92 s on 16 vCPUs (AMD EPYC).", "VASP, optB88-vdW single point with band energies (6 atoms, 432 k-points, bands at 45 k-points): 37 s on 16 vCPUs (AMD EPYC).", "Together these used 2.9 vCPU-hours."]}}